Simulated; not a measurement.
{"formula": "SiAsS3", "space_group": "C2/m", "property": "refractive index and optical absorption", "method": {"name": "r²SCAN+rVV10 by independent particles, moved to HSE06's gap, without excitons, local fields, phonons or spin–orbit coupling", "program": "dft", "known_error": "In our tests on 54 crystals with direct gaps over 1.2 eV, it missed the refractive index measured below the gap by 3% on average, while Abbe numbers were about a quarter too high, and absorption near the edge was often only half the measured."}, "notes": ["Local fields would lower the index and the absorption most for light polarised perpendicular to its chains.", "The onsets share the error of HSE06's gap. In our tests on 150 semiconductors to which it gave 1 to 4 eV, HSE06 missed the measured gap by 0.3 eV on average, and was up to about 1 eV too narrow in ionic ones.", "Coordinates of k are in the reciprocal axes of the conventional cell.", "The remaining notes are on the crystal's structure and ground state.", "The gap in r²SCAN+rVV10 is typically 20 to 30% too narrow, by our tests."], "caution": "Some of these results are doubtful; see the notes after them.", "structure": {"cell": {"a": 13.518, "b": 3.459, "c": 9.608, "beta": 96.92}, "sites": [["Si", "4i", 0.0934, 0, 0.3086], ["As", "4i", 0.4088, 0, 0.0438], ["S", "4i", 0.0616, 0, 0.7626], ["S", "4i", 0.1726, 0, 0.1316], ["S", "4i", 0.3669, 0, 0.5594]], "relaxed_in": "r²SCAN+rVV10", "starting_structure": "a calculated one from the Alexandria database"}, "values": {"refractive_index_at_long_wavelengths": 2.89, "electronic_permittivity": 8.33, "refractive_index_at_589_nm": 3.22, "refractive_index_at_589_nm_by_polarisation": {"at 18° from a": 2.78, "at 24° from c": 3.38, "along b": 3.47}, "birefringence_at_long_wavelengths": 0.527, "birefringence_at_589_nm": 0.692, "abbe_number": null, "onset_of_direct_absorption_at_1_per_μm_eV": 2.62, "onset_above_band_gap_eV": 0.21, "onset_of_direct_absorption_at_10_per_μm_eV": 2.88, "direct_absorption_at_589_nm_per_μm": 0, "efficiency_of_an_ideal_solar_cell_0.5_μm_thick_by_direct_absorption_percent": 10.2}, "ground_state": {"method": "r²SCAN+rVV10", "program": "dft", "energy_above_hull_meV_per_atom": 97, "magnetic_order": "none"}, "notes_on_the_results": {"notes": ["Every transition is moved up by 0.48 eV, which makes the least direct gap 2.44 eV, as in HSE06. The band gap in HSE06 is 2.41 eV, and without phonons nothing is absorbed between the two.", "The transition across r²SCAN+rVV10's least direct gap, at a point near k = (0.01, 0.08, 0.49), is forbidden or nearly so: its Kane energy 2|p|²/m is under 0.01 eV. The first transition at that point whose mean Kane energy is 1 eV or more lies 0.57 eV higher.", "Some polarisation reaches 1 per μm at 2.51 eV, and at 2.74 eV all of them do, a spread of 0.23 eV. The first polarisation lies at 13° from a and the last perpendicular to the ab plane, 78° apart.", "Up to 9 eV, the mean ε₂, smoothed, has peaks of 17 at 4.2 eV, 18 at 5.0 eV and 7.2 at 6.7 eV.", "The mean index rises by 0.4099 from 656 to 486 nm, for an Abbe number of 5.4, which doesn't count, since the crystal absorbs at or near those wavelengths.", "Sunlight (AM1.5G) offers 7.4 mA/cm² above the band gap of 2.41 eV, of which a film 500 nm thick on a mirror, with no reflection at its front, absorbs 5.3. With only the radiative loss of a perfect absorber with that gap, a film's efficiency would be 10.2%.", "Spin–orbit coupling, which is left out, narrows the band gap by 0.05 eV, and may move the onsets by as much."]}, "run_times": {"this_property": ["HSE06 single point with band energies (10 atoms, 60 k-points, bands at 7 k-points): 19 s on 16 vCPUs (AMD EPYC).", "r²SCAN+rVV10 single point with independent-particle optics, 2 runs (10 atoms, 80 k-points): 22 s (1 k-point for the optics, 18 empty bands) and 4.8 min (43 empty bands) on 4 vCPUs (AMD EPYC).", "Together these used 26 vCPU-minutes."]}}